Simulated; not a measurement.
{"pair": "Mo–Bi", "atomic_numbers": [42, 83], "series": ["Short-range repulsion between Mo and another atom", "Short-range repulsion between Bi and another atom"], "about": "The energy of two neutral atoms as they're pushed together, over that of the separate atoms in the same method. It sets how an ion scatters and slows in plasma etching, sputtering and implantation. Each value is that of the lowest electronic state found with the nuclei at rest. A real collision can be too fast to stay in that state, and can eject electrons, and in a solid the neighbours change the last few eV.", "method": "All-electron calculations in PySCF, spin-unrestricted, with scalar relativity (spin-free X2C), Gaussian nuclei, density fitting and no spin–orbit coupling. The basis is Dyall's uncontracted all-electron triple-zeta one, to which we added even-tempered diffuse functions, and d and f functions in its gaps. It has no counterpoise correction. Of the functionals, r²SCAN is the main one, and only ωB97M-V has a term for dispersion.", "search": "At each distance r²SCAN searched the spins and the numbers of filled σ, π, δ and φ orbitals, in the like double-zeta basis, with real orbitals and the symmetry C2v. It moved one electron at a time, tried the neighbouring distances' configurations and orbitals, and tried opposite spins on the two atoms. The other methods ranked up to twelve of its configurations within 2 eV of its lowest, in that basis. Its own lowest few and each of theirs were then run in the triple-zeta basis, where each method gives its lowest. They all start from r²SCAN's orbitals, so they can miss a state that it puts higher or lacks, as where Hartree–Fock would part the two spins further, or slide into another of the same symmetry. No solution's stability was tested, so one may be a saddle point, and too high. For each free atom, up to eight within 2 eV were run in every method. A d-block atom was also run from every high-spin filling of its s and d orbitals, and of their hybrids. Under about 100 eV, Hartree–Fock then made a like search of its own for the pair, and gives the lower of its two results. MP2 and CCSD(T) weren't run on that search's states.", "correlated_methods": "CCSD(T) is unrestricted MP2 in the triple-zeta basis, plus the difference between CCSD(T) and MP2 in the double-zeta one, without its highest empty orbitals. For the pair it's the lowest over the configurations that are lowest in r²SCAN, ωB97M-V or MP2. A run with an amplitude over 0.6 has broken down, and isn't counted, for the pair or for an atom. CCSD(T) also needs the same Hartree–Fock determinant in both bases. So under 100 eV it isn't given where a jump in the difference between their MP2 correlation energies suggests otherwise, as at about 0.2% of points. MP2 and CCSD(T) correlate the outer 35 of the 125 electrons, and are given only at distances where a gap still lies between those and the rest. In MP2 tests of four heavy pairs that freeze shallow shells, that raised the repulsion by up to 4% at 20 to 110 eV, and by up to 16% at a few eV.", "formulas": "ZBL, Kr–C and Molière aren't calculations of this pair. They're the general screened Coulomb formulas that simulators of sputtering and implantation use, with the last two on Firsov's screening length, as in SDTrimSP's manual (Mutzke et al., report IPP 2019-02).", "numerical_checks": "A sample of 89 pairs was searched again, about twice as widely. Atoms with open d shells are the hardest to search, and there is one such atom in 39 of those pairs, and two in 14. Of the sample's 1845 distances, the second search was over 0.05 eV lower at 5 (at worst by 0.08 eV, for Mg–La at 2.2 Å, or 4% of its energy of 2.11 eV), and the first at 4 (at worst by 0.12 eV, for Br–Zr at 2 Å, or 7.1% of its energy of -1.67 eV). At 24 test geometries of 12 pairs, a much finer grid, exact integrals on the same density, and dropping fewer nearly dependent functions each moved r²SCAN's repulsion by at most 0.004 eV, and at most 0.7%.", "lab_check": "This sort of pair hasn't been checked against measurements, which we have only for pairs of noble gases. Pairs of noble gases missed our check against 26 curves of 14 pairs, which were fitted to the scattering of fast beams between 1954 and 1974, and mostly come from one review (Leonas, Sov. Phys. Usp. 15, 266 (1973)). At the middles of those curves, from 0.4 to 78 eV, r²SCAN's closest approach is off by a mean 5.4% (the mark was 5%, the signed mean is +3.7% and the worst 13%), CCSD(T)'s by 5.4% and the ZBL formula's by 9.7%. In its changes between pairs, of a mean 0.61 Å, r²SCAN is off by 21% (the mark was a third), with the right sign in 219 of the 222 over 0.1 Å.", "doubts": ["All the methods lack spin–orbit coupling, which is strong in Bi. In rough tests of six pairs with W, Pt, Pb or Bi (smeared r²SCAN without spin, in the double-zeta basis), it raised the repulsion by 8 to 48% at 2 to 5 eV, and moved it by up to 5% near 35 eV, and by at most 0.6% over 200 eV. So the last few eV are probably too low, and the free atom's spin needn't be the real one's."], "free_atoms_in_r²SCAN": {"Mo": {"spin": 6, "highest_filled_level_eV": -4.82}, "Bi": {"spin": 3, "highest_filled_level_eV": -5.56}}, "energies_eV": [{"distance_Å": 0.4, "r²SCAN": 7929.1, "LDA": 7904.6, "PBE0": 7922.8, "ωB97M-V": 7927.5, "Hartree–Fock": 7945.7, "ZBL": 8530.2, "Kr–C": 7447.3, "Molière": 8996.2}, {"distance_Å": 0.45, "r²SCAN": 5546.6, "LDA": 5526.9, "PBE0": 5541.8, "ωB97M-V": 5545.5, "Hartree–Fock": 5559.8, "ZBL": 6015.4, "Kr–C": 5186.5, "Molière": 6510.4}, {"distance_Å": 0.5, "r²SCAN": 3989.6, "LDA": 3973.5, "PBE0": 3985.9, "ωB97M-V": 3988.7, "Hartree–Fock": 4001.1, "MP2": 3990.4, "CCSD(T)": 3992.2, "ZBL": 4339.4, "Kr–C": 3694.0, "Molière": 4782.8}, {"distance_Å": 0.6, "r²SCAN": 2217.6, "LDA": 2204.7, "PBE0": 2214.7, "ωB97M-V": 2216.6, "Hartree–Fock": 2227.4, "MP2": 2217.6, "CCSD(T)": 2219.4, "ZBL": 2380.5, "Kr–C": 1976.0, "Molière": 2665.4}, {"distance_Å": 0.7, "r²SCAN": 1295.7, "LDA": 1285.1, "PBE0": 1293.4, "ωB97M-V": 1294.9, "Hartree–Fock": 1304.9, "MP2": 1296.1, "CCSD(T)": 1297.7, "ZBL": 1376.8, "Kr–C": 1114.6, "Molière": 1530.7}, {"distance_Å": 0.8, "r²SCAN": 772.4, "LDA": 764.0, "PBE0": 770.6, "ωB97M-V": 771.7, "Hartree–Fock": 780.0, "MP2": 772.3, "CCSD(T)": 773.7, "ZBL": 828.3, "Kr–C": 652.9, "Molière": 897.9}, {"distance_Å": 0.9, "r²SCAN": 475.6, "LDA": 468.9, "PBE0": 474.1, "ωB97M-V": 474.9, "Hartree–Fock": 482.0, "MP2": 475.0, "CCSD(T)": 476.2, "ZBL": 514.4, "Kr–C": 392.9, "Molière": 535.2}, {"distance_Å": 1.0, "r²SCAN": 304.1, "LDA": 298.3, "PBE0": 302.8, "ωB97M-V": 303.3, "Hartree–Fock": 310.0, "MP2": 303.1, "CCSD(T)": 304.3, "ZBL": 328.0, "Kr–C": 241.2, "Molière": 323.0}, {"distance_Å": 1.1, "r²SCAN": 200.3, "LDA": 195.1, "PBE0": 199.3, "ωB97M-V": 199.5, "Hartree–Fock": 206.2, "MP2": 199.1, "CCSD(T)": 200.4, "ZBL": 214.1, "Kr–C": 150.2, "Molière": 196.9}, {"distance_Å": 1.2, "r²SCAN": 134.4, "LDA": 129.5, "PBE0": 133.5, "ωB97M-V": 133.6, "Hartree–Fock": 140.5, "MP2": 133.0, "CCSD(T)": 134.4, "ZBL": 142.7, "Kr–C": 94.63, "Molière": 121.0}, {"distance_Å": 1.3, "r²SCAN": 91.04, "LDA": 86.53, "PBE0": 90.28, "ωB97M-V": 90.31, "Hartree–Fock": 97.3, "MP2": 89.52, "CCSD(T)": 90.86, "ZBL": 96.99, "Kr–C": 60.13, "Molière": 74.91}, {"distance_Å": 1.4, "r²SCAN": 62.13, "LDA": 57.97, "PBE0": 61.5, "ωB97M-V": 61.42, "Hartree–Fock": 68.04, "MP2": 60.44, "CCSD(T)": 61.77, "ZBL": 67.05, "Kr–C": 38.48, "Molière": 46.64}, {"distance_Å": 1.5, "r²SCAN": 42.04, "LDA": 38.72, "PBE0": 41.74, "ωB97M-V": 41.84, "Hartree–Fock": 47.01, "MP2": 41.0, "CCSD(T)": 41.94, "ZBL": 47.09, "Kr–C": 24.77, "Molière": 29.19}, {"distance_Å": 1.6, "r²SCAN": 28.12, "LDA": 24.93, "PBE0": 27.84, "ωB97M-V": 27.78, "Hartree–Fock": 32.35, "MP2": 27.11, "CCSD(T)": 27.76, "ZBL": 33.53, "Kr–C": 16.03, "Molière": 18.35}, {"distance_Å": 1.8, "r²SCAN": 11.22, "LDA": 8.687, "PBE0": 11.1, "ωB97M-V": 11.26, "Hartree–Fock": 15.59, "MP2": 11.14, "CCSD(T)": 11.09, "ZBL": 17.62, "Kr–C": 6.787, "Molière": 7.335}, {"distance_Å": 2.0, "r²SCAN": 3.303, "LDA": 1.09, "PBE0": 3.266, "ωB97M-V": 3.44, "Hartree–Fock": 7.138, "MP2": 3.506, "CCSD(T)": 3.181, "ZBL": 9.626, "Kr–C": 2.912, "Molière": 2.969}, {"distance_Å": 2.2, "r²SCAN": -0.081, "LDA": -2.013, "PBE0": -0.063, "ωB97M-V": 0.118, "Hartree–Fock": 3.049, "MP2": 0.272, "CCSD(T)": -0.149, "ZBL": 5.412, "Kr–C": 1.262, "Molière": 1.213}, {"distance_Å": 2.4, "r²SCAN": -1.361, "LDA": -2.978, "PBE0": -1.319, "ωB97M-V": -1.17, "Hartree–Fock": 1.113, "MP2": -0.982, "CCSD(T)": -1.338, "ZBL": 3.109, "Kr–C": 0.552, "Molière": 0.5}], "closest_approach": {"about": "The turning point of a head-on collision with that energy in the centre-of-mass frame, by interpolating each method's energies.", "values": [{"energy_eV": 1, "distance_Å": {"r²SCAN": 2.113, "LDA": 2.004, "PBE0": 2.113, "ωB97M-V": 2.126, "MP2": 2.136, "CCSD(T)": 2.107, "ZBL": 2.827, "Kr–C": 2.256, "Molière": 2.244}, "formulas'_errors_in_%_of_r²SCAN's_distance": {"ZBL": 33.7, "Kr–C": 6.7, "Molière": 6.2}, "of_the_methods_but_Hartree–Fock": {"spread_in_%_of_r²SCAN's_distance": 6.2, "against_ZBL": "all stop the atoms closer together"}}, {"energy_eV": 3, "distance_Å": {"r²SCAN": 2.012, "LDA": 1.931, "PBE0": 2.011, "ωB97M-V": 2.018, "Hartree–Fock": 2.204, "MP2": 2.022, "CCSD(T)": 2.007, "ZBL": 2.413, "Kr–C": 1.993, "Molière": 1.998}, "formulas'_errors_in_%_of_r²SCAN's_distance": {"ZBL": 19.9, "Kr–C": -1.0, "Molière": -0.7}, "of_the_methods_but_Hartree–Fock": {"spread_in_%_of_r²SCAN's_distance": 4.5, "against_ZBL": "all stop the atoms closer together"}}, {"energy_eV": 10, "distance_Å": {"r²SCAN": 1.822, "LDA": 1.777, "PBE0": 1.82, "ωB97M-V": 1.824, "Hartree–Fock": 1.916, "MP2": 1.822, "CCSD(T)": 1.82, "ZBL": 1.987, "Kr–C": 1.709, "Molière": 1.732}, "formulas'_errors_in_%_of_r²SCAN's_distance": {"ZBL": 9.0, "Kr–C": -6.2, "Molière": -5.0}, "of_the_methods_but_Hartree–Fock": {"spread_in_%_of_r²SCAN's_distance": 2.6, "against_ZBL": "all stop the atoms closer together"}}, {"energy_eV": 30, "distance_Å": {"r²SCAN": 1.585, "LDA": 1.559, "PBE0": 1.582, "ωB97M-V": 1.582, "Hartree–Fock": 1.62, "MP2": 1.576, "CCSD(T)": 1.582, "ZBL": 1.634, "Kr–C": 1.456, "Molière": 1.494}, "formulas'_errors_in_%_of_r²SCAN's_distance": {"ZBL": 3.1, "Kr–C": -8.1, "Molière": -5.7}, "of_the_methods_but_Hartree–Fock": {"spread_in_%_of_r²SCAN's_distance": 1.6, "against_ZBL": "all stop the atoms closer together"}}, {"energy_eV": 100, "distance_Å": {"r²SCAN": 1.276, "LDA": 1.264, "PBE0": 1.274, "ωB97M-V": 1.274, "Hartree–Fock": 1.292, "MP2": 1.272, "CCSD(T)": 1.275, "ZBL": 1.292, "Kr–C": 1.188, "Molière": 1.24}, "formulas'_errors_in_%_of_r²SCAN's_distance": {"ZBL": 1.3, "Kr–C": -6.9, "Molière": -2.8}, "of_the_methods_but_Hartree–Fock": {"spread_in_%_of_r²SCAN's_distance": 0.9, "against_ZBL": "all stop the atoms closer together"}}, {"energy_eV": 300, "distance_Å": {"r²SCAN": 1.003, "LDA": 0.999, "PBE0": 1.002, "ωB97M-V": 1.003, "Hartree–Fock": 1.008, "MP2": 1.002, "CCSD(T)": 1.003, "ZBL": 1.021, "Kr–C": 0.955, "Molière": 1.015}, "formulas'_errors_in_%_of_r²SCAN's_distance": {"ZBL": 1.7, "Kr–C": -4.8, "Molière": 1.2}, "of_the_methods_but_Hartree–Fock": {"spread_in_%_of_r²SCAN's_distance": 0.5, "against_ZBL": "all stop the atoms closer together"}}, {"energy_eV": 1000, "distance_Å": {"r²SCAN": 0.749, "LDA": 0.748, "PBE0": 0.749, "ωB97M-V": 0.749, "Hartree–Fock": 0.751, "MP2": 0.749, "CCSD(T)": 0.75, "ZBL": 0.762, "Kr–C": 0.72, "Molière": 0.78}, "formulas'_errors_in_%_of_r²SCAN's_distance": {"ZBL": 1.7, "Kr–C": -4.0, "Molière": 4.0}, "of_the_methods_but_Hartree–Fock": {"spread_in_%_of_r²SCAN's_distance": 0.3, "against_ZBL": "all stop the atoms closer together"}}, {"energy_eV": 3000, "distance_Å": {"r²SCAN": 0.547, "LDA": 0.546, "PBE0": 0.547, "ωB97M-V": 0.547, "Hartree–Fock": 0.548, "MP2": 0.547, "CCSD(T)": 0.547, "ZBL": 0.56, "Kr–C": 0.532, "Molière": 0.579}, "formulas'_errors_in_%_of_r²SCAN's_distance": {"ZBL": 2.4, "Kr–C": -2.7, "Molière": 5.9}, "of_the_methods_but_Hartree–Fock": {"spread_in_%_of_r²SCAN's_distance": 0.2, "against_ZBL": "all stop the atoms closer together"}}]}, "momentum_transfer_cross_section": {"about": "The classical scattering integral of 1 − cos θ over the impact area, at that energy in the centre-of-mass frame, by our own quadrature. A calculated curve counts only where it's positive, so the pair's attraction is left out. The nuclear stopping is the energy that the moving atom loses to one at rest, integrated over the impact area, and so is that area times half its loss in a head-on collision. It's for the elements' mean masses, and leaves out electronic stopping.", "values": [{"energy_eV": 100, "area_Å²": {"r²SCAN": 5.93, "LDA": 5.8, "PBE0": 5.91, "ωB97M-V": 5.9, "MP2": 5.87, "CCSD(T)": 5.92, "ZBL": 6.02, "Kr–C": 5.01, "Molière": 5.38}, "formulas'_errors_in_%_of_r²SCAN's_area": {"ZBL": 1.6, "Kr–C": -15.5, "Molière": -9.1}, "nuclear_stopping": {"Mo on Bi": {"energy_in_the_laboratory_eV": 146, "eV_Å²": {"r²SCAN": 373.0, "ZBL": 379.0}}, "Bi on Mo": {"energy_in_the_laboratory_eV": 318, "eV_Å²": {"r²SCAN": 812.0, "ZBL": 825.0}}}}, {"energy_eV": 300, "area_Å²": {"r²SCAN": 3.75, "LDA": 3.71, "PBE0": 3.74, "ωB97M-V": 3.74, "MP2": 3.73, "CCSD(T)": 3.75, "ZBL": 3.82, "Kr–C": 3.32, "Molière": 3.69}, "formulas'_errors_in_%_of_r²SCAN's_area": {"ZBL": 2.0, "Kr–C": -11.5, "Molière": -1.4}, "nuclear_stopping": {"Mo on Bi": {"energy_in_the_laboratory_eV": 438, "eV_Å²": {"r²SCAN": 707.0, "ZBL": 721.0}}, "Bi on Mo": {"energy_in_the_laboratory_eV": 953, "eV_Å²": {"r²SCAN": 1540.0, "ZBL": 1570.0}}}}, {"energy_eV": 1000, "area_Å²": {"r²SCAN": 2.12, "LDA": 2.11, "PBE0": 2.12, "ωB97M-V": 2.12, "MP2": 2.12, "CCSD(T)": 2.12, "ZBL": 2.19, "Kr–C": 1.95, "Molière": 2.26}, "formulas'_errors_in_%_of_r²SCAN's_area": {"ZBL": 3.4, "Kr–C": -8.1, "Molière": 6.5}, "nuclear_stopping": {"Mo on Bi": {"energy_in_the_laboratory_eV": 1459, "eV_Å²": {"r²SCAN": 1330.0, "ZBL": 1380.0}}, "Bi on Mo": {"energy_in_the_laboratory_eV": 3178, "eV_Å²": {"r²SCAN": 2910.0, "ZBL": 3000.0}}}}, {"energy_eV": 3000, "area_Å²": {"r²SCAN": 1.18, "LDA": 1.18, "PBE0": 1.18, "ωB97M-V": 1.18, "MP2": 1.18, "CCSD(T)": 1.18, "ZBL": 1.23, "Kr–C": 1.1, "Molière": 1.31}, "formulas'_errors_in_%_of_r²SCAN's_area": {"ZBL": 3.9, "Kr–C": -6.6, "Molière": 10.8}, "nuclear_stopping": {"Mo on Bi": {"energy_in_the_laboratory_eV": 4377, "eV_Å²": {"r²SCAN": 2230.0, "ZBL": 2320.0}}, "Bi on Mo": {"energy_in_the_laboratory_eV": 9534, "eV_Å²": {"r²SCAN": 4860.0, "ZBL": 5050.0}}}}]}, "electronic_states": {"about": "In r²SCAN. The screening is the energy as a share of the bare nuclei's repulsion. The spin is the excess of electrons with one spin over those with the other, or 2S. Where S² is well over S(S + 1), the determinant mixes several spin states, and its spin needn't be the true ground state's. Other methods' spins are given where their lowest configuration's differs. A dipole is positive if the second atom's end is. The next configuration's energy is over the lowest's, and is given only where one that was run lies within 1 eV. It has to differ in its numbers of σ, π, δ or φ electrons, or of doubly filled orbitals.", "values": [{"distance_Å": 0.4, "screening": 0.0632, "electrons": "42 σ, 51 π, 24 δ, 8 φ", "spin": 1, "S²": 0.76, "highest_filled_level_eV": -2.98, "dipole_D": -3.53, "spin_in_other_methods": {"Hartree–Fock": 3}, "next_configuration_eV": 0.02, "starts_tried": 18}, {"distance_Å": 0.45, "screening": 0.0497, "electrons": "43 σ, 50 π, 24 δ, 8 φ", "spin": 3, "S²": 3.76, "highest_filled_level_eV": -3.06, "dipole_D": -2.86, "next_configuration_eV": 0.42, "starts_tried": 27}, {"distance_Å": 0.5, "screening": 0.0397, "electrons": "44 σ, 51 π, 24 δ, 6 φ", "spin": 1, "S²": 1.73, "highest_filled_level_eV": -4.29, "dipole_D": -5.55, "spin_in_other_methods": {"LDA": 3, "PBE0": 3, "ωB97M-V": 3, "Hartree–Fock": 3, "MP2": 3, "CCSD(T)": 3}, "next_configuration_eV": 0.37, "starts_tried": 19}, {"distance_Å": 0.6, "screening": 0.0265, "electrons": "45 σ, 52 π, 24 δ, 4 φ", "spin": 1, "S²": 0.75, "highest_filled_level_eV": -4.03, "dipole_D": -0.12, "starts_tried": 11}, {"distance_Å": 0.7, "screening": 0.0181, "electrons": "45 σ, 52 π, 24 δ, 4 φ", "spin": 1, "S²": 0.75, "highest_filled_level_eV": -4.11, "dipole_D": -0.21, "starts_tried": 7}, {"distance_Å": 0.8, "screening": 0.0123, "electrons": "45 σ, 52 π, 24 δ, 4 φ", "spin": 1, "S²": 0.75, "highest_filled_level_eV": -4.1, "dipole_D": 0.02, "starts_tried": 7}, {"distance_Å": 0.9, "screening": 0.00853, "electrons": "45 σ, 52 π, 24 δ, 4 φ", "spin": 1, "S²": 0.75, "highest_filled_level_eV": -4.13, "dipole_D": 0.13, "starts_tried": 7}, {"distance_Å": 1.0, "screening": 0.00606, "electrons": "45 σ, 52 π, 24 δ, 4 φ", "spin": 1, "S²": 0.75, "highest_filled_level_eV": -4.19, "dipole_D": 0.03, "starts_tried": 7}, {"distance_Å": 1.1, "screening": 0.00439, "electrons": "45 σ, 52 π, 24 δ, 4 φ", "spin": 1, "S²": 0.75, "highest_filled_level_eV": -4.17, "dipole_D": -0.04, "starts_tried": 8}, {"distance_Å": 1.2, "screening": 0.00321, "electrons": "45 σ, 52 π, 24 δ, 4 φ", "spin": 1, "S²": 0.75, "highest_filled_level_eV": -4.11, "dipole_D": 0.03, "next_configuration_eV": 0.98, "starts_tried": 31}, {"distance_Å": 1.3, "screening": 0.00236, "electrons": "45 σ, 52 π, 24 δ, 4 φ", "spin": 1, "S²": 0.75, "highest_filled_level_eV": -4.08, "dipole_D": 0.0, "next_configuration_eV": 0.95, "starts_tried": 32}, {"distance_Å": 1.4, "screening": 0.00173, "electrons": "45 σ, 52 π, 24 δ, 4 φ", "spin": 1, "S²": 0.75, "highest_filled_level_eV": -3.55, "dipole_D": -0.11, "spin_in_other_methods": {"Hartree–Fock": 5}, "next_configuration_eV": 0.2, "starts_tried": 36}, {"distance_Å": 1.5, "screening": 0.00126, "electrons": "46 σ, 52 π, 23 δ, 4 φ", "spin": 3, "S²": 3.77, "highest_filled_level_eV": -3.83, "dipole_D": 0.26, "spin_in_other_methods": {"LDA": 1, "ωB97M-V": 1, "Hartree–Fock": 5, "CCSD(T)": 1}, "next_configuration_eV": 0.18, "starts_tried": 36}, {"distance_Å": 1.6, "screening": 0.000896, "electrons": "46 σ, 52 π, 23 δ, 4 φ", "spin": 3, "S²": 3.77, "highest_filled_level_eV": -3.37, "dipole_D": -0.13, "spin_in_other_methods": {"Hartree–Fock": 5}, "next_configuration_eV": 0.08, "starts_tried": 37}, {"distance_Å": 1.8, "screening": 0.000402, "electrons": "47 σ, 52 π, 22 δ, 4 φ", "spin": 3, "S²": 3.83, "highest_filled_level_eV": -4.12, "dipole_D": -1.76, "spin_in_other_methods": {"Hartree–Fock": 5}, "next_configuration_eV": 0.74, "starts_tried": 26}, {"distance_Å": 2.0, "screening": 0.000132, "electrons": "47 σ, 52 π, 22 δ, 4 φ", "spin": 3, "S²": 3.95, "highest_filled_level_eV": -4.7, "dipole_D": -2.31, "starts_tried": 25}, {"distance_Å": 2.2, "screening": -3.57e-06, "electrons": "47 σ, 52 π, 22 δ, 4 φ", "spin": 3, "S²": 4.24, "highest_filled_level_eV": -5.08, "dipole_D": -2.62, "starts_tried": 26}, {"distance_Å": 2.4, "screening": -6.51e-05, "electrons": "47 σ, 52 π, 22 δ, 4 φ", "spin": 3, "S²": 4.7, "highest_filled_level_eV": -5.26, "dipole_D": -2.75, "starts_tried": 27}]}, "convergence_with_the_basis": [{"distance_Å": 0.5, "r²SCAN_eV": {"double_zeta": 4022.5, "triple_zeta": 3989.6, "quadruple_zeta": 3979.1}, "triple_over_quadruple_in_%": 0.3}, {"distance_Å": 1.0, "r²SCAN_eV": {"double_zeta": 308.7, "triple_zeta": 304.1, "quadruple_zeta": 302.3}, "triple_over_quadruple_in_%": 0.6}, {"distance_Å": 1.6, "r²SCAN_eV": {"double_zeta": 28.63, "triple_zeta": 28.12, "quadruple_zeta": 27.97}, "triple_over_quadruple_in_%": 0.5}, {"distance_Å": 2.0, "r²SCAN_eV": {"double_zeta": 3.364, "triple_zeta": 3.303, "quadruple_zeta": 3.271}, "triple_over_quadruple_in_%": 1.0}], "against_VASP": {"about": "How close VASP's PAW files can come. These are other runs than those above: r²SCAN without spin and with Fermi smearing of 0.3 eV, for the pair and its atoms, so that both codes treat spin and occupations alike. The values are free energies. VASP had its PBE-made files, a cubic box of 11 Å and the stated cutoff. Its error is against PySCF with all electrons, and includes those of its frozen cores, its overlapping spheres, its cutoff and its box, and that of PySCF's basis. The box's reached 3.5% in tests with Cs, at 3 eV. VASP's error is given as a percentage only where the all-electron repulsion is over 3 eV. A null is a run that didn't converge or finish, as VASP's may not where its spheres overlap far.", "values": [{"distance_Å": 1.1, "all_electrons_eV": 195.7, "VASP_eV": {"Mo and Bi at 400 eV": 38.41, "Mo_pv and Bi_d at 400 eV": 113.0, "Mo_sv_GW and Bi_sv_GW at 900 eV": 210.2}, "error_in_%": {"Mo and Bi at 400 eV": -80.4, "Mo_pv and Bi_d at 400 eV": -42.3, "Mo_sv_GW and Bi_sv_GW at 900 eV": 7.4}}, {"distance_Å": 1.2, "all_electrons_eV": 129.8, "VASP_eV": {"Mo and Bi at 400 eV": 30.44, "Mo_pv and Bi_d at 400 eV": 76.84, "Mo_sv_GW and Bi_sv_GW at 900 eV": 136.6}, "error_in_%": {"Mo and Bi at 400 eV": -76.5, "Mo_pv and Bi_d at 400 eV": -40.8, "Mo_sv_GW and Bi_sv_GW at 900 eV": 5.3}}, {"distance_Å": 1.3, "all_electrons_eV": 86.38, "VASP_eV": {"Mo and Bi at 400 eV": 24.14, "Mo_pv and Bi_d at 400 eV": 53.55, "Mo_sv_GW and Bi_sv_GW at 900 eV": 89.79}, "error_in_%": {"Mo and Bi at 400 eV": -72.0, "Mo_pv and Bi_d at 400 eV": -38.0, "Mo_sv_GW and Bi_sv_GW at 900 eV": 3.9}}, {"distance_Å": 1.4, "all_electrons_eV": 57.31, "VASP_eV": {"Mo and Bi at 400 eV": 18.91, "Mo_pv and Bi_d at 400 eV": 37.92, "Mo_sv_GW and Bi_sv_GW at 900 eV": 58.98}, "error_in_%": {"Mo and Bi at 400 eV": -67.0, "Mo_pv and Bi_d at 400 eV": -33.8, "Mo_sv_GW and Bi_sv_GW at 900 eV": 2.9}}, {"distance_Å": 1.5, "all_electrons_eV": 37.57, "VASP_eV": {"Mo and Bi at 400 eV": 14.44, "Mo_pv and Bi_d at 400 eV": 26.83, "Mo_sv_GW and Bi_sv_GW at 900 eV": 38.3}, "error_in_%": {"Mo and Bi at 400 eV": -61.6, "Mo_pv and Bi_d at 400 eV": -28.6, "Mo_sv_GW and Bi_sv_GW at 900 eV": 2.0}}, {"distance_Å": 1.6, "all_electrons_eV": 23.89, "VASP_eV": {"Mo and Bi at 400 eV": 10.48, "Mo_pv and Bi_d at 400 eV": 18.54, "Mo_sv_GW and Bi_sv_GW at 900 eV": 24.21}, "error_in_%": {"Mo and Bi at 400 eV": -56.1, "Mo_pv and Bi_d at 400 eV": -22.4, "Mo_sv_GW and Bi_sv_GW at 900 eV": 1.3}}, {"distance_Å": 1.8, "all_electrons_eV": 7.582, "VASP_eV": {"Mo and Bi at 400 eV": 3.618, "Mo_pv and Bi_d at 400 eV": 6.785, "Mo_sv_GW and Bi_sv_GW at 900 eV": 7.685}, "error_in_%": {"Mo and Bi at 400 eV": -52.3, "Mo_pv and Bi_d at 400 eV": -10.5, "Mo_sv_GW and Bi_sv_GW at 900 eV": 1.4}}, {"distance_Å": 2.0, "all_electrons_eV": -0.075, "VASP_eV": {"Mo and Bi at 400 eV": -1.106, "Mo_pv and Bi_d at 400 eV": -0.063, "Mo_sv_GW and Bi_sv_GW at 900 eV": -0.025}}, {"distance_Å": 2.2, "all_electrons_eV": -3.25, "VASP_eV": {"Mo and Bi at 400 eV": -3.499, "Mo_pv and Bi_d at 400 eV": -3.209, "Mo_sv_GW and Bi_sv_GW at 900 eV": -3.223}}, {"distance_Å": 2.4, "all_electrons_eV": -4.216, "VASP_eV": {"Mo and Bi at 400 eV": -4.266, "Mo_pv and Bi_d at 400 eV": -4.191, "Mo_sv_GW and Bi_sv_GW at 900 eV": -4.197}}]}, "run_times": ["a free atom's levels in PySCF, in r²SCAN and then Hartree–Fock, to choose its frozen core, 2 runs (1 atoms): 10 to 11 s each on 16 vCPUs (AMD EPYC, Intel Xeon).", "all-electron runs of a free atom in PySCF: a search of its configurations in r²SCAN, and then LDA, PBE0, ωB97M-V, Hartree–Fock, MP2 and CCSD(T), 2 runs (1 atoms): 87 to 209 s each on 16 vCPUs (AMD EPYC).", "all-electron runs of the pair at each distance in PySCF: a search of its configurations in r²SCAN, and then LDA, PBE0, ωB97M-V, Hartree–Fock, MP2 and CCSD(T) (2 atoms): 11,345 s on 32 vCPUs (AMD EPYC).", "a search of the pair's configurations, in all-electron Hartree–Fock in PySCF (2 atoms): 4,907 s on 32 vCPUs (Intel Xeon).", "all-electron runs of a free atom in PySCF, from each high-spin filling of its s and d orbitals: r²SCAN, LDA, PBE0, ωB97M-V, Hartree–Fock, MP2 and CCSD(T) (1 atoms): 227 s on 16 vCPUs (AMD EPYC).", "all-electron r²SCAN single points without spin in PySCF, of the pair and its atoms (2 atoms): 421 s on 16 vCPUs (AMD EPYC)."]}